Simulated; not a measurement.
{"formula": "TiGe2O6", "space_group": "C2/c", "property": "band gap under pressure", "method": {"name": "r²SCAN, from cells of slightly less and more volume with the shape and atoms relaxed, at 0 K", "program": "dft", "known_error": "In our tests of r²SCAN on nine mostly stiff crystals without moments, the gap's dE/d ln V was on average 1.0 eV from the measured one and its dE/dP 7 meV per GPa, though a soft crystal's error per GPa can be many times that."}, "notes": ["The remaining notes are on the crystal's structure and ground state.", "In a wide-gap oxide of Ti, V, Nb, Ta, Mo or W, the gap in r²SCAN is typically 0 to 15% below the measured edge of absorption, by our tests."], "structure": {"cell": {"a": 9.968, "b": 8.89, "c": 5.554, "beta": 109.84}, "sites": [["Ti", "4e", 0, 0.1019, 0.25], ["Ge", "8f", 0.2049, 0.4139, 0.2571], ["O", "8f", 0.1075, 0.0681, 0.6252], ["O", "8f", 0.1346, 0.4768, 0.9442], ["O", "8f", 0.1418, 0.23, 0.2448]], "relaxed_in": "r²SCAN", "starting_structure": "a calculated one from the Alexandria database"}, "values": {"gap_slope_with_pressure_meV_per_GPa": 16.4, "gap_slope_with_log_volume_eV": -1.56, "least_direct_gap_slope_with_log_volume_eV": -2.03, "hydrostatic_bulk_modulus_GPa": 95.5}, "ground_state": {"method": "r²SCAN", "program": "dft", "energy_above_hull_meV_per_atom": 51, "band_gap_eV": 3.81, "magnetic_order": "none"}, "notes_on_the_results": {"notes": ["With 2% less and more volume (steps of 0.02 in ln V), and the shape and atoms relaxed, the pressure changes by +1.97 and −1.85 GPa, which is a bulk modulus of 95.5 GPa. Each 1% of volume changes a by 0.32%, b by 0.35% and c by 0.33%, and the angles too.", "The r²SCAN gap changes by +31 meV when squeezed and by −31 meV when stretched, so dE/d ln V is −1.56 eV and dE/dP is 16.4 meV per GPa.", "The least direct gap changes by +41 meV when squeezed and by −40 meV when stretched, so its dE/d ln V is −2.03 eV and its dE/dP is 21.2 meV per GPa."]}, "run_times": {"this_property": ["r²SCAN relaxation in a fixed cell, 9 runs (18 atoms, 168 k-points): from 8 s (1 step) to 27 s (5 steps) on 16 vCPUs, summing to 2.3 min.", "r²SCAN single point with band energies, 3 runs (18 atoms, bands at 60 k-points): from 6 s (45 k-points) to 10 s (36 k-points) on 16 vCPUs, summing to 22 s.", "Together these used 42 vCPU-minutes."]}}